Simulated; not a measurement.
{"material": "amorphous Hf₈₃Ta₁₂Si₅ oxide", "family": "amorphous high-κ oxides", "design": {"base": "Hf", "second": "Ta", "second_percent": 12, "third": "Si", "third_percent": 5, "fourth": null, "fourth_percent": 0, "nitrogen": 0}, "nominal_atomic_percent": {"Hf": 27.12, "O": 67.32, "Si": 1.63, "Ta": 3.92}, "method": "One cell of this glass, which learned potentials quenched from the melt and DFT then relaxed. One cell's values scatter about the glass's. Springs kept the hot anions from pairing. So fast a quench leaves more disorder than a real glass has, and the composition may really crystallise or unmix. VASP then calculated the cells in r²SCAN+rVV10 at one k-point, without spin. A cell counts as relaxed if no force is over 0.15 eV/Å. A learned potential proposes how the ions follow a strain or a field, and directions in which it slides are pinned. That can leave one cell's modulus a fifth too high. The moduli are Voigt's averages, an upper bound. Neighbours are counted within 1.32 times the cation's usual distance to its three nearest anions, and their means are over the cations. The mean bond length averages each kind of bond's median. The formation energy is from the elements' crystals and molecules, whose runs had their own cutoff and k-meshes, with no correction. The electrons' responses are plain r²SCAN's. The spectrum is of independent electrons on a finer mesh, with the empty bands raised by HSE06's shift. Tauc's line is fitted where α is 30,000 to 200,000 per cm, and no gap is given where it ends well below the cells' lowest transitions. The index is at 633 nm, from ε∞ in a finite field, with that spectrum's dispersion.", "check_against_measurements": {"summary": "Against measurements on dense films and bulk glasses of oxides and oxynitrides, this method's mean error, and its root-mean-square error in a change, were: density 1% low and 5% (45 cases); Young's modulus 18% low and 21% (29 cases); index 1% high and 3% (34 cases); dielectric constant κ 3% low and 37% (76 cases); Tauc gap 13% low and 23% (31 cases, and 1 with no value). Over amorphous materials of all sorts, they were 1% high and 2% for 50 bond lengths, and 1% high and 13% for 53 coordination numbers. No formation energy or thermal conductivity was compared.", "properties": {"density": {"bar": "met", "least_change_taken_as_resolved": "12%"}, "Young's modulus": {"bar": "missed, with an error in a change of 21% (23% among films), against a bar of 11% and 64% for predicting no change", "least_change_taken_as_resolved": "26%"}, "refractive index": {"bar": "missed, with an error in a change of 4.1% among films, against a bar of 3.5% and 19% for predicting no change", "least_change_taken_as_resolved": "7%"}, "dielectric constant κ": {"bar": "missed, with an error in a change of 37% (45% among films), against a bar of 15% and 90% for predicting no change", "least_change_taken_as_resolved": "57%"}, "Tauc gap": {"bar": "missed, with an error in a change of 23%, against a bar of 9% and 39% for predicting no change", "least_change_taken_as_resolved": "26%"}, "mean bond length": {"bar": "missed, with an error in a change of 2.7% among films, against a bar of 2% and 22% for predicting no change", "least_change_taken_as_resolved": "4%"}, "mean coordination number": {"bar": "missed, with an error in a change of 13% (15% among films), against a bar of 10% and 69% for predicting no change", "least_change_taken_as_resolved": "17%"}}}, "atoms_in_the_cell": {"Hf": 28, "O": 68, "Si": 1, "Ta": 4}, "density_g_per_cm3": 9.117, "youngs_modulus_gpa": 147.677, "mean_coordination": 6.303, "mean_bond_length_angstrom": 2.085, "formation_energy_ev_per_atom": -3.636, "static_dielectric_constant": 17.635, "refractive_index": 2.086, "tauc_gap_ev": 5.393, "bulk_modulus_gpa": 131.839, "shear_modulus_gpa": 56.223, "electronic_dielectric_constant": 4.223, "hse06_gap_between_levels_at_gamma_ev": 5.198, "failures": [], "structure_from_the_learned_potential": {"cubic_cell_side_angstrom": 10.785, "positions_angstrom": {"Hf": [[8.884, 5.04, 4.828], [9.38, 3.052, 2.292], [0.738, 0.537, 0.354], [4.405, 8.21, 6.432], [8.816, 2.606, 10.05], [1.696, 7.089, 4.94], [6.79, 0.653, 7.433], [1.733, 5.3, 2.227], [8.662, 1.143, 4.974], [6.17, 0.94, 0.231], [10.633, 4.322, 7.521], [4.848, 5.405, 4.621], [7.642, 10.144, 2.54], [5.365, 6.082, 10.148], [4.777, 2.126, 5.254], [3.592, 4.435, 7.654], [3.677, 0.458, 2.18], [3.362, 3.015, 0.008], [0.485, 8.431, 1.953], [7.837, 6.631, 2.243], [8.749, 5.869, 10.115], [1.637, 10.597, 4.864], [0.002, 0.938, 7.708], [9.55, 8.744, 4.759], [9.072, 9.584, 9.867], [6.075, 3.909, 1.887], [3.335, 0.356, 8.353], [1.625, 6.124, 9.752]], "O": [[7.983, 9.968, 4.546], [1.678, 4.933, 7.881], [2.774, 8.8, 5.374], [6.608, 1.212, 5.269], [8.002, 4.255, 9.043], [0.349, 3.93, 2.876], [0.621, 6.637, 3.221], [1.974, 4.434, 0.357], [9.428, 9.041, 2.657], [10.37, 2.76, 8.742], [6.916, 5.202, 5.348], [10.403, 9.703, 8.002], [0.309, 4.994, 5.432], [8.587, 1.16, 2.906], [5.499, 4.589, 8.636], [4.776, 1.15, 7.124], [5.308, 3.436, 3.739], [3.178, 6.653, 3.218], [3.348, 6.216, 6.012], [2.336, 1.654, 1.067], [2.695, 4.353, 3.788], [7.372, 2.558, 0.957], [4.414, 0.514, 10.14], [9.309, 7.697, 8.72], [1.518, 0.673, 9.297], [5.04, 4.055, 6.252], [3.86, 9.309, 2.622], [5.784, 0.103, 2.101], [3.729, 9.284, 7.995], [10.391, 10.667, 5.309], [9.192, 7.123, 0.872], [4.637, 7.353, 0.724], [9.239, 3.05, 4.502], [5.745, 5.813, 2.795], [8.892, 6.848, 3.971], [4.805, 2.208, 1.314], [8.412, 7.964, 6.278], [7.429, 9.768, 8.644], [6.68, 8.269, 2.402], [1.454, 6.965, 0.831], [9.682, 0.642, 9.611], [1.141, 1.615, 4.01], [6.08, 9.404, 6.692], [7.004, 5.523, 0.63], [9.348, 4.205, 0.506], [5.799, 6.876, 7.219], [10.187, 1.873, 0.879], [7.061, 7.02, 9.376], [7.763, 10.318, 0.479], [10.536, 5.486, 9.273], [8.834, 5.096, 6.868], [4.667, 4.519, 0.538], [10.716, 9.413, 0.231], [0.797, 8.856, 4.029], [1.852, 0.352, 6.767], [3.606, 0.836, 4.13], [8.035, 4.587, 2.861], [3.553, 5.991, 9.157], [0.307, 2.605, 6.415], [7.137, 2.766, 7.05], [1.233, 7.742, 8.691], [7.076, 1.541, 9.307], [8.773, 0.865, 7.009], [5.174, 7.501, 4.572], [3.326, 2.82, 8.834], [1.633, 10.212, 1.912], [2.855, 3.028, 5.909], [0.169, 7.683, 6.288]], "Si": [[10.719, 8.134, 7.862]], "Ta": [[7.227, 8.101, 7.639], [1.303, 3.301, 4.778], [6.892, 4.491, 7.289], [4.728, 7.714, 2.586]]}}, "structure_relaxed_by_dft": {"cubic_cell_side_angstrom": 10.759, "positions_angstrom": {"Hf": [[8.875, 5.05, 4.806], [9.345, 3.045, 2.284], [0.728, 0.539, 0.352], [4.383, 8.171, 6.439], [8.796, 2.584, 10.021], [1.686, 7.023, 4.899], [6.781, 0.635, 7.412], [1.717, 5.291, 2.193], [8.669, 1.151, 4.971], [6.157, 0.933, 0.243], [10.61, 4.315, 7.51], [4.861, 5.38, 4.626], [7.617, 10.125, 2.555], [5.341, 6.067, 10.121], [4.768, 2.106, 5.244], [3.591, 4.432, 7.624], [3.654, 0.47, 2.164], [3.352, 2.999, 10.754], [0.485, 8.406, 1.945], [7.782, 6.614, 2.237], [8.724, 5.853, 10.1], [1.665, 10.545, 4.85], [0.013, 0.931, 7.693], [9.539, 8.724, 4.746], [9.047, 9.544, 9.853], [6.048, 3.897, 1.88], [3.326, 0.372, 8.336], [1.624, 6.106, 9.713]], "O": [[7.975, 9.957, 4.555], [1.68, 4.916, 7.869], [2.755, 8.757, 5.4], [6.613, 1.216, 5.26], [7.996, 4.24, 9.02], [0.349, 3.916, 2.866], [0.573, 6.595, 3.192], [1.966, 4.423, 0.321], [9.411, 9.046, 2.655], [10.351, 2.753, 8.719], [6.909, 5.186, 5.325], [10.36, 9.682, 7.984], [0.323, 5.015, 5.419], [8.563, 1.172, 2.906], [5.492, 4.561, 8.63], [4.779, 1.153, 7.114], [5.283, 3.423, 3.731], [3.114, 6.682, 3.198], [3.344, 6.173, 6.002], [2.311, 1.672, 1.067], [2.684, 4.377, 3.763], [7.352, 2.55, 0.957], [4.373, 0.535, 10.15], [9.279, 7.674, 8.691], [1.511, 0.678, 9.276], [5.052, 4.026, 6.243], [3.854, 9.308, 2.637], [5.768, 0.118, 2.115], [3.751, 9.272, 8.004], [10.391, 10.637, 5.293], [9.135, 7.139, 0.865], [4.622, 7.347, 0.721], [9.251, 3.059, 4.491], [5.71, 5.8, 2.781], [8.853, 6.849, 3.943], [4.788, 2.21, 1.318], [8.394, 7.93, 6.248], [7.406, 9.737, 8.623], [6.646, 8.262, 2.418], [1.441, 6.946, 0.813], [9.669, 0.631, 9.6], [1.149, 1.601, 3.982], [6.064, 9.367, 6.663], [6.976, 5.497, 0.623], [9.318, 4.202, 0.508], [5.787, 6.823, 7.198], [10.154, 1.878, 0.873], [7.041, 7.0, 9.359], [7.741, 10.286, 0.49], [10.507, 5.479, 9.246], [8.819, 5.094, 6.844], [4.635, 4.515, 0.538], [10.696, 9.389, 0.23], [0.815, 8.803, 4.008], [1.867, 0.352, 6.753], [3.595, 0.813, 4.136], [8.003, 4.579, 2.859], [3.554, 6.0, 9.106], [0.309, 2.603, 6.388], [7.142, 2.746, 7.037], [1.234, 7.737, 8.67], [7.067, 1.522, 9.29], [8.763, 0.858, 7.0], [5.151, 7.472, 4.572], [3.321, 2.801, 8.793], [1.638, 10.192, 1.912], [2.861, 3.028, 5.871], [0.165, 7.672, 6.264]], "Si": [[10.694, 8.116, 7.833]], "Ta": [[7.216, 8.066, 7.617], [1.292, 3.287, 4.748], [6.885, 4.475, 7.276], [4.698, 7.699, 2.587]]}}, "run_times": ["melt and quench on the learned potential PET-MAD-S 1.6 (with VASP's single points, to correct its pressure), 6 runs (98 to 101 atoms): 3,512 to 8,797 s each on 4 vCPUs (AMD EPYC, Intel Xeon).", "r²SCAN+rVV10 relaxation in VASP, 6 runs (98 to 101 atoms): 225 to 745 s each on 16 vCPUs (AMD EPYC, Intel Xeon).", "r²SCAN response to a field in VASP, 4 runs (98 to 101 atoms): 1,013 to 1,653 s each on 16 vCPUs (AMD EPYC, Intel Xeon).", "r²SCAN+rVV10 force constants in VASP, 4 runs (98 to 101 atoms): 593 to 1,006 s each on 16 vCPUs (AMD EPYC, Intel Xeon).", "r²SCAN+rVV10 elastic constants in VASP, 6 runs (98 to 101 atoms): 734 to 1,589 s each on 16 vCPUs (AMD EPYC, Intel Xeon).", "HSE06 levels in VASP, 4 runs (98 to 101 atoms): 159 to 327 s each on 16 vCPUs (AMD EPYC, Intel Xeon).", "r²SCAN optical spectrum in VASP, 4 runs (98 to 101 atoms): 539 to 840 s each on 16 vCPUs (AMD EPYC)."]}